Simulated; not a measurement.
{"formula": "Sr2PdZn2", "space_group": "C2/m", "property": "electric field gradients and quadrupole couplings", "method": {"name": "r²SCAN", "program": "our DFT code", "known_error": "In our tests on 74 crystals, 83 quadrupole couplings of various elements lay typically 10% from the measured ones, and within 25% four times in five, though small ones can be far off."}, "notes": ["The gradients are for atoms at rest. Vzz is the tensor's principal value of largest size. A coupling is the size of eQVzz/h, for the isotope's tabulated quadrupole moment Q (Stone, IAEA, INDC(NDS)-0833, 2021). A site's number counts its element's sites in the structure's order.", "The gradient at Pd is what is left of large parts that cancel. In our repeats of gradients over 0.3 × 10²¹ V/m² that passed our other checks, our DFT code's and VASP's sizes differed by over a quarter at 3 of 36 sites of Pd and 12 of 55 of Pt."], "caution": "Some of these results are doubtful; see the notes after them.", "values": {"sites": {"Sr1": {"Vzz_1e21_V_per_m2": 3.64, "asymmetry": 0.57, "isotope": "87Sr", "quadrupole_coupling_size_MHz": 26.9, "highest_NQR_line_MHz": 4.36}, "Sr2": {"Vzz_1e21_V_per_m2": 3.26, "asymmetry": 0.13, "isotope": "87Sr", "quadrupole_coupling_size_MHz": 24.0, "highest_NQR_line_MHz": 4.0}, "Pd": {"Vzz_1e21_V_per_m2": -4.67, "asymmetry": 0.52, "isotope": "105Pd", "quadrupole_coupling_size_MHz": 74.5, "highest_NQR_line_MHz": 21.3}, "Zn1": {"Vzz_1e21_V_per_m2": 3.26, "asymmetry": 0.73, "Vzz_axis": "at 66° to its shortest bond (to Pd)", "isotope": "67Zn", "quadrupole_coupling_size_MHz": 9.63, "highest_NQR_line_MHz": 2.66}, "Zn2": {"Vzz_1e21_V_per_m2": -6.07, "asymmetry": 0.34, "Vzz_axis": "at 18° to its shortest bond (to Pd)", "isotope": "67Zn", "quadrupole_coupling_size_MHz": 17.9, "highest_NQR_line_MHz": 5.25}}}, "structure": {"cell": {"a": 11.403, "b": 4.429, "c": 11.43, "beta": 115.15}, "sites": [["Sr", "4i", 0.0005, 0, 0.3392], ["Sr", "4i", 0.1956, 0, 0.1199], ["Pd", "4i", 0.2936, 0, 0.6654], ["Zn", "4i", 0.315, 0, 0.4446], ["Zn", "4i", 0.4953, 0, 0.1148]], "relaxed_in": "r²SCAN", "starting_structure": "a calculated one from the Alexandria database"}, "ground_state": {"method": "r²SCAN", "program": "our DFT code", "energy_above_hull_meV_per_atom": 8, "magnetic_order": "none"}, "notes_on_the_results": {"notes": ["At Sr1, Sr2 and Pd, a coarser mesh of k-points may change the gradient by up to a quarter, or by 0.04 × 10²¹ V/m² where it is small."]}, "run_times": {"this_property": ["Our DFT code, r²SCAN single point with electric field gradients, 2 runs (10 atoms): 26 s (864 k-points) and 42 s (1,680 k-points) on 16 vCPUs (AMD EPYC)."]}}